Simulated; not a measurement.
{"material": "amorphous As₃₀Se₇₀", "nominal_atomic_percent": {"As": 30.0, "Se": 70.0}, "how_its_cells_were_made": "A learned potential (a NEP) cooled 6 melts of about 100 atoms (starting temperature 1200 K) at 0.7 K/ps, under 0.3 GPa, and another, PET-MAD, annealed them. VASP, in r²SCAN+rVV10 without spin, then relaxed each glass's atoms and volume at 0 K. The melts were cooled under a load, which was chosen to bring six trial glasses near their measured densities. So fast a quench leaves more disorder than a real glass has, and the composition may really crystallise or unmix.", "cell": "Number 5 of 6. One cell's values scatter about the glass's.", "atoms_in_the_cell": {"As": 30, "Se": 70}, "structure": {"method": "A learned potential's quench, last relaxed in r²SCAN+rVV10 by our DFT code.", "cubic_cell_side_angstrom": 14.329, "positions_angstrom": {"As": [[12.55, 6.29, 8.11], [2.23, 6.25, 9.7], [7.64, 13.51, 5.92], [11.59, 12.89, 8.18], [7.95, 2.8, 3.08], [9.91, 8.76, 2.12], [10.54, 7.73, 12.97], [0.14, 9.27, 9.64], [9.59, 5.3, 4.72], [4.33, 4.87, 2.11], [8.62, 1.21, 14.31], [0.63, 12.14, 12.68], [5.63, 13.13, 3.12], [9.41, 0.22, 10.46], [9.45, 11.67, 0.0], [5.55, 8.08, 9.65], [2.84, 11.35, 6.33], [1.81, 3.47, 3.72], [13.86, 11.75, 4.43], [0.53, 1.25, 14.11], [8.5, 9.83, 5.13], [3.03, 2.58, 8.62], [10.01, 5.16, 10.37], [0.95, 13.0, 9.6], [3.86, 9.51, 0.49], [9.07, 4.66, 13.78], [0.92, 8.54, 4.55], [5.65, 11.39, 8.7], [6.41, 2.29, 9.82], [14.11, 2.45, 7.22]], "Se": [[1.6, 11.56, 3.21], [11.3, 5.64, 13.91], [12.26, 9.17, 13.85], [5.95, 3.73, 0.56], [13.76, 2.01, 1.82], [5.81, 6.06, 8.35], [1.23, 7.73, 8.08], [6.39, 6.63, 6.14], [12.23, 8.06, 6.48], [2.24, 7.45, 2.82], [7.19, 10.24, 11.75], [10.57, 11.09, 2.04], [4.14, 8.82, 2.8], [10.34, 13.87, 13.78], [13.2, 2.43, 12.75], [5.03, 11.04, 11.09], [0.39, 11.32, 6.67], [1.98, 10.75, 9.86], [14.0, 13.36, 0.15], [8.43, 1.57, 8.72], [2.06, 4.65, 7.87], [7.43, 14.01, 11.79], [7.78, 9.09, 9.74], [2.02, 13.84, 11.63], [9.12, 2.99, 5.2], [4.24, 4.75, 11.91], [12.94, 6.09, 2.96], [4.28, 0.09, 1.56], [8.86, 5.13, 8.29], [9.56, 2.66, 12.54], [5.8, 0.39, 4.93], [9.53, 12.43, 9.33], [4.89, 13.01, 14.03], [10.98, 4.48, 7.46], [7.68, 8.73, 3.16], [1.05, 1.15, 3.3], [8.26, 5.92, 11.81], [4.18, 3.5, 4.12], [0.31, 5.97, 11.16], [5.13, 7.85, 13.6], [5.77, 11.02, 0.55], [2.89, 12.97, 4.54], [10.93, 0.51, 6.87], [7.91, 5.22, 2.91], [9.2, 13.87, 4.13], [2.19, 4.08, 1.4], [4.57, 2.82, 13.29], [11.62, 4.34, 3.72], [8.31, 8.03, 6.72], [11.03, 11.4, 6.37], [10.75, 9.51, 7.8], [1.98, 1.5, 6.73], [5.63, 0.07, 10.36], [3.32, 6.26, 13.45], [11.15, 10.87, 12.7], [7.88, 13.51, 2.18], [14.15, 6.42, 5.01], [3.87, 12.88, 7.89], [0.22, 2.95, 10.91], [6.62, 11.31, 5.48], [11.24, 7.27, 9.87], [13.01, 0.76, 5.81], [13.3, 12.41, 10.88], [8.7, 8.41, 0.1], [13.36, 9.58, 3.47], [4.75, 9.34, 7.8], [13.69, 1.34, 9.34], [1.0, 8.2, 11.63], [9.88, 2.39, 1.67], [5.26, 2.55, 7.7]]}}, "density": {"method": "The volume that VASP's r²SCAN+rVV10 gave after the learned potential's quench.", "known_error": "It was about 4% under the measured density in 32 chalcogenide glasses and films.", "g_per_cm3": 4.39}, "thermal_conductivity": {"method": "Calculated by the harmonic theory of Allen and Feldman, in r²SCAN+rVV10 without spin, by our plane-wave PAW DFT code. That relaxed the cell's atoms again at its volume, to 0.003 eV/Å, and found its force constants by perturbation theory, at 300 eV and Γ. They were interpolated to 4×4×4 wavevectors, with the long-ranged forces of the Born charges. A mode's diffusivity sums its couplings to the others by the heat flux, and we gave that sum's delta function a Gaussian's standard deviation of 0.37 meV, which is four spacings of the lower half of the modes. The modes have Bose–Einstein statistics, and the structure is frozen at every temperature. Anharmonicity, the long free paths of sound waves, any electrons' heat and a film's interfaces are left out.", "known_error": "It usually reads low, and it failed its check on changes. For about 35 chalcogenide glasses and films at room temperature, it gave a median of about 0.75 of the measured value, and 0.6 to 1.15 for eight in ten. Most bulk selenides read about 0.7, as did Ge₂Sb₂Te₅, the best-measured film, while one laboratory's films and two Te-rich glasses mostly read high. It followed the changes among bulk Ge–Ga–Se glasses, but among like tellurides it did worse than assuming none. Other temperatures are unchecked, and many such glasses soften or crystallise below 600 K.", "at_300_k_w_per_m_k": 0.142, "along_x_y_and_z_at_300_k_w_per_m_k": [0.115, 0.171, 0.141], "by_temperature_w_per_m_k": {"100 K": 0.127, "150 K": 0.136, "200 K": 0.139, "250 K": 0.141, "300 K": 0.142, "400 K": 0.144, "500 K": 0.144, "600 K": 0.144}}, "dielectric_response": {"method": "Perturbation theory in r²SCAN+rVV10 by our DFT code, on one shifted k-point, with the ions' part from the harmonic modes at Γ. One soft mode can dominate that part in a cell.", "known_error": "These weren't checked against measurements, and defect levels in a quenched cell's gap can inflate them. In 99 chalcogenide cells the electronic constant was a median 6% above that of a method in VASP, and the static one 9%. In this cell, the program warned that the k-points may be too few for this response.", "electronic_dielectric_constant": 8.05, "static_dielectric_constant": 11.1, "mean_born_charges_e": {"As": 1.8, "Se": -0.77}}, "run_times": ["r²SCAN+rVV10 relaxation, perturbation theory with a field and Allen–Feldman sums in our DFT code (100 atoms): 970 s on 16 vCPUs (AMD EPYC)."]}